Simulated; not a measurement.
{"material": "amorphous Al₇₂Si₂₈ oxynitride with 40% N", "family": "silicate glasses and oxynitrides", "design": {"base": "Al", "second": "Si", "second_percent": 28, "third": null, "third_percent": 0, "fourth": null, "fourth_percent": 0, "nitrogen": 40}, "nominal_atomic_percent": {"Al": 30.42, "N": 23.1, "O": 34.65, "Si": 11.83}, "method": "One cell of this glass, which learned potentials quenched from the melt and DFT then relaxed. One cell's values scatter about the glass's. Springs kept the hot anions from pairing. So fast a quench leaves more disorder than a real glass has, and the composition may really crystallise or unmix. VASP then calculated the cells in r²SCAN+rVV10 at one k-point, without spin. A learned potential proposes how the ions follow a strain or a field, and directions in which it slides are pinned. That can leave one cell's modulus a fifth too high. The moduli are Voigt's averages, an upper bound. Neighbours are counted within 1.32 times the cation's usual distance to its three nearest anions, and their means are over the cations. The mean bond length averages each kind of bond's median. The formation energy is from the elements' crystals and molecules, with no correction. The electrons' responses are plain r²SCAN's. The spectrum is of independent electrons on a finer mesh, with the empty bands raised by HSE06's shift. Tauc's line is fitted where α is 30,000 to 200,000 per cm, and no gap is given where it ends well below the cells' lowest transitions. The index is at 633 nm, from ε∞ in a finite field, with that spectrum's dispersion.", "check_against_measurements": {"summary": "Against measurements on dense films and bulk glasses of oxides and oxynitrides, this method's mean error, and its root-mean-square error in a change, were: density 1% low and 5% (45 cases); Young's modulus 18% low and 21% (29 cases); index 1% high and 3% (34 cases); dielectric constant κ 3% low and 37% (76 cases); Tauc gap 13% low and 23% (31 cases, and 1 with no value). Over amorphous materials of all sorts, they were 1% high and 2% for 50 bond lengths, and 1% high and 13% for 53 coordination numbers. No formation energy or thermal conductivity was compared.", "properties": {"density": {"bar": "met", "least_change_taken_as_resolved": "12%"}, "Young's modulus": {"bar": "missed, with an error in a change of 21% (23% among films), against a bar of 11% and 64% for predicting no change", "least_change_taken_as_resolved": "26%"}, "refractive index": {"bar": "missed, with an error in a change of 4.1% among films, against a bar of 3.5% and 19% for predicting no change", "least_change_taken_as_resolved": "7%"}, "dielectric constant κ": {"bar": "missed, with an error in a change of 37% (45% among films), against a bar of 15% and 90% for predicting no change", "least_change_taken_as_resolved": "45%"}, "Tauc gap": {"bar": "missed, with an error in a change of 23%, against a bar of 9% and 39% for predicting no change", "least_change_taken_as_resolved": "26%"}, "mean bond length": {"bar": "missed, with an error in a change of 2.7% among films, against a bar of 2% and 22% for predicting no change", "least_change_taken_as_resolved": "4%"}, "mean coordination number": {"bar": "missed, with an error in a change of 13% (15% among films), against a bar of 10% and 69% for predicting no change", "least_change_taken_as_resolved": "17%"}}}, "atoms_in_the_cell": {"Al": 29, "N": 23, "O": 33, "Si": 12}, "density_g_per_cm3": 3.032, "youngs_modulus_gpa": 194.182, "mean_coordination": 4.171, "mean_bond_length_angstrom": 1.799, "formation_energy_ev_per_atom": -2.291, "static_dielectric_constant": 8.022, "refractive_index": 1.829, "tauc_gap_ev": 4.693, "bulk_modulus_gpa": 141.797, "shear_modulus_gpa": 76.344, "electronic_dielectric_constant": 3.269, "hse06_gap_between_levels_at_gamma_ev": 3.926, "failures": [], "structure_from_the_learned_potential": {"cubic_cell_side_angstrom": 10.273, "positions_angstrom": {"Al": [[0.495, 0.111, 6.733], [10.253, 1.307, 4.004], [6.599, 5.852, 9.659], [7.806, 0.388, 6.556], [7.488, 8.208, 1.275], [8.258, 3.134, 2.491], [3.392, 3.907, 5.424], [7.332, 0.472, 0.722], [1.593, 8.976, 4.892], [0.064, 8.761, 2.476], [3.145, 8.962, 7.614], [4.186, 7.468, 4.924], [5.257, 2.216, 9.897], [7.401, 2.948, 5.068], [5.603, 9.85, 8.424], [2.721, 1.904, 7.665], [1.333, 4.48, 7.046], [8.613, 6.05, 3.229], [6.221, 3.663, 7.336], [2.434, 9.421, 1.811], [4.477, 8.13, 0.378], [4.824, 1.119, 5.685], [6.937, 8.238, 6.089], [6.194, 5.429, 5.184], [0.725, 4.681, 1.296], [8.883, 5.7, 6.272], [8.227, 8.163, 8.5], [6.074, 5.657, 1.875], [0.466, 4.483, 3.914]], "N": [[9.21, 3.698, 9.197], [8.311, 9.285, 10.265], [4.225, 9.511, 1.504], [6.839, 5.722, 3.52], [2.117, 7.495, 8.266], [9.493, 0.025, 3.031], [9.313, 1.232, 7.139], [7.548, 9.598, 5.037], [0.396, 8.575, 6.217], [9.477, 4.568, 2.383], [7.557, 4.42, 6.2], [3.543, 3.33, 3.354], [8.693, 7.83, 2.66], [0.045, 5.812, 7.499], [0.647, 5.863, 10.17], [8.016, 2.109, 0.993], [6.106, 7.185, 0.583], [1.688, 8.479, 3.201], [1.182, 2.886, 7.869], [7.083, 9.301, 7.638], [6.934, 4.574, 0.616], [6.827, 9.757, 2.274], [4.105, 2.817, 8.63]], "O": [[4.903, 0.958, 3.78], [4.995, 8.607, 3.939], [5.525, 5.12, 8.356], [0.916, 2.711, 3.443], [9.989, 8.537, 8.656], [0.734, 9.243, 0.81], [6.743, 2.827, 8.893], [1.785, 3.293, 1.08], [2.289, 0.9, 2.233], [8.288, 6.377, 9.203], [5.644, 7.011, 5.871], [4.425, 8.662, 8.921], [4.589, 0.034, 7.038], [1.112, 0.511, 5.116], [9.635, 5.718, 4.692], [1.563, 4.296, 5.318], [3.235, 5.386, 9.634], [3.439, 2.166, 5.999], [6.517, 1.781, 6.158], [4.988, 2.29, 1.345], [1.724, 5.282, 2.758], [2.07, 0.194, 7.724], [10.209, 0.981, 9.558], [3.09, 8.471, 5.84], [5.941, 0.585, 9.813], [3.106, 4.796, 7.118], [5.178, 4.047, 5.78], [8.815, 2.469, 4.168], [6.494, 2.964, 3.444], [3.719, 5.786, 4.43], [2.812, 7.553, 0.61], [8.15, 7.188, 6.815], [4.345, 5.498, 1.87]], "Si": [[2.15, 6.632, 9.734], [3.333, 5.079, 2.987], [0.642, 7.576, 7.504], [2.158, 2.452, 2.393], [3.936, 4.51, 8.509], [5.009, 2.456, 2.916], [7.783, 3.328, 10.13], [9.701, 5.376, 9.096], [8.118, 9.463, 3.47], [10.008, 2.219, 8.418], [5.184, 9.713, 2.813], [9.943, 9.704, 9.95]]}}, "structure_relaxed_by_dft": {"cubic_cell_side_angstrom": 10.255, "positions_angstrom": {"Al": [[0.505, 0.113, 6.728], [10.248, 1.308, 4.01], [6.583, 5.849, 9.636], [7.788, 0.388, 6.541], [7.478, 8.194, 1.275], [8.252, 3.114, 2.496], [3.387, 3.912, 5.414], [7.319, 0.471, 0.715], [1.594, 8.962, 4.879], [0.071, 8.74, 2.48], [3.143, 8.947, 7.601], [4.172, 7.452, 4.917], [5.256, 2.215, 9.88], [7.39, 2.941, 5.065], [5.589, 9.832, 8.408], [2.724, 1.9, 7.653], [1.329, 4.474, 7.029], [8.598, 6.034, 3.22], [6.198, 3.651, 7.324], [2.434, 9.379, 1.797], [4.469, 8.12, 0.376], [4.809, 1.113, 5.673], [6.921, 8.219, 6.079], [6.184, 5.416, 5.178], [0.717, 4.671, 1.293], [8.863, 5.69, 6.266], [8.208, 8.146, 8.491], [6.061, 5.648, 1.868], [0.459, 4.472, 3.907]], "N": [[9.199, 3.696, 9.181], [8.292, 9.267, 10.242], [4.221, 9.516, 1.484], [6.827, 5.714, 3.513], [2.112, 7.488, 8.255], [9.49, 0.027, 3.031], [9.299, 1.231, 7.122], [7.536, 9.574, 5.029], [0.396, 8.567, 6.203], [9.457, 4.555, 2.376], [7.547, 4.406, 6.202], [3.535, 3.325, 3.343], [8.684, 7.815, 2.655], [0.048, 5.804, 7.487], [0.642, 5.866, 10.162], [7.997, 2.105, 0.995], [6.094, 7.18, 0.582], [1.694, 8.445, 3.193], [1.184, 2.883, 7.86], [7.073, 9.287, 7.623], [6.914, 4.571, 0.61], [6.817, 9.744, 2.271], [4.107, 2.823, 8.61]], "O": [[4.892, 0.957, 3.773], [4.977, 8.591, 3.926], [5.513, 5.12, 8.338], [0.917, 2.707, 3.432], [9.971, 8.516, 8.645], [0.733, 9.217, 0.812], [6.737, 2.825, 8.875], [1.78, 3.285, 1.065], [2.28, 0.884, 2.222], [8.274, 6.368, 9.193], [5.626, 6.992, 5.868], [4.42, 8.636, 8.903], [4.57, 0.034, 7.03], [1.128, 0.514, 5.113], [9.613, 5.704, 4.686], [1.561, 4.294, 5.302], [3.234, 5.39, 9.63], [3.43, 2.168, 5.984], [6.498, 1.771, 6.146], [4.966, 2.293, 1.338], [1.715, 5.271, 2.748], [2.069, 0.196, 7.728], [10.19, 0.977, 9.541], [3.083, 8.456, 5.833], [5.931, 0.581, 9.795], [3.099, 4.794, 7.106], [5.168, 4.039, 5.761], [8.811, 2.465, 4.174], [6.491, 2.947, 3.437], [3.705, 5.771, 4.426], [2.801, 7.559, 0.62], [8.133, 7.175, 6.807], [4.335, 5.492, 1.864]], "Si": [[2.141, 6.632, 9.724], [3.32, 5.071, 2.977], [0.641, 7.569, 7.488], [2.155, 2.438, 2.378], [3.925, 4.511, 8.499], [5.001, 2.452, 2.909], [7.773, 3.327, 10.116], [9.687, 5.37, 9.084], [8.112, 9.45, 3.466], [9.992, 2.219, 8.402], [5.175, 9.696, 2.8], [9.925, 9.682, 9.938]]}}, "run_times": ["melt and quench on the learned potential PET-MAD-S 1.6, 6 runs (97 to 104 atoms): 3,228 to 9,277 s each on 4 vCPUs (AMD EPYC, Intel Xeon).", "r²SCAN+rVV10 relaxation in VASP, 6 runs (97 to 104 atoms): 184 to 327 s each on 16 vCPUs (AMD EPYC, Intel Xeon).", "r²SCAN response to a field in VASP, 4 runs (97 to 104 atoms): 368 to 654 s each on 16 vCPUs (AMD EPYC, Intel Xeon).", "r²SCAN+rVV10 force constants in VASP, 4 runs (97 to 104 atoms): 437 to 658 s each on 16 vCPUs (AMD EPYC, Intel Xeon).", "r²SCAN+rVV10 elastic constants in VASP, 6 runs (97 to 104 atoms): 466 to 852 s each on 16 vCPUs (AMD EPYC, Intel Xeon).", "HSE06 levels in VASP, 4 runs (97 to 104 atoms): 67 to 130 s each on 16 vCPUs (AMD EPYC, Intel Xeon).", "r²SCAN optical spectrum in VASP, 4 runs (97 to 104 atoms): 344 to 701 s each on 16 vCPUs (AMD EPYC)."]}